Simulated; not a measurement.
{"formula": "CuGe2Te4", "space_group": "P-42m", "property": "plasma frequency and Fermi velocity", "method": {"name": "r²SCAN+rVV10", "program": "The DFT code and BoltzTraP2 26.3.1", "known_error": "In our tests on 28 metals, its plasma frequencies missed the measured ones by 13% in the median and were mostly too high, most of all in the magnets Fe and FeSn, at 1.7 and 2.6 times the measured."}, "notes": ["BoltzTraP2 interpolated the bands from 112 irreducible k-points. The sums over the Fermi surface are at 300 K, without spin–orbit coupling. The plasma frequency is Drude's, unscreened. All electrons are taken to have one mean free path λ, which isn't calculated. Correlations that make electrons heavier are left out."], "structure": {"cell": {"a": 5.898, "c": 5.912}, "sites": [["Cu", "1a", 0, 0, 0], ["Ge", "2f", 0.5, 0, 0.5], ["Te", "4n", 0.2644, 0.2644, 0.2129]], "relaxed_in": "r²SCAN+rVV10", "starting_structure": "a calculated one from the Alexandria database"}, "values": {"plasma_frequency_eV": 3.23, "rms_fermi_velocity_1e5_m_per_s": 5.38, "resistivity_times_mean_free_path_1e-16_ohm_m2": 25.9, "lowest_plasma_frequency_eV": 3.18, "highest_plasma_frequency_eV": 3.31, "resistivity_times_mean_free_path_along_best_axis_1e-16_ohm_m2": 24.5, "resistivity_times_mean_free_path_along_worst_axis_1e-16_ohm_m2": 26.6}, "ground_state": {"method": "r²SCAN+rVV10", "program": "dft", "energy_above_hull_meV_per_atom": 63, "magnetic_order": "none"}, "notes_on_the_results": {"notes": ["The plasma frequency is 3.18 eV in the ab plane and 3.31 along c, with a root mean square of 3.23. On their own k-mesh, these sums have 0.40 states per eV and atom at the Fermi level.", "The resistivity times λ is 26.6 × 10⁻¹⁶ Ω m² in the ab plane and 24.5 along c, with a harmonic mean of 25.9."]}, "run_times": {"this_property": ["r²SCAN+rVV10 single point with band energies (7 atoms, 250 k-points, bands at 48 k-points): 23 s on 4 vCPUs (AMD EPYC).", "r²SCAN+rVV10 single point with band energies, 2 runs (7 atoms, 250 k-points): 11 s (bands at 112 k-points) and 24 s (bands at 320 k-points) on 16 vCPUs (AMD EPYC).", "BoltzTraP2, band interpolation and Boltzmann transport, 2 runs (7 atoms, 2 bands): 3 s (48 irreducible k-points) and 3 s (112 irreducible k-points) on 4 vCPUs (AMD EPYC).", "Together these used 11 vCPU-minutes."]}}